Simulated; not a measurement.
{"formula": "C2H3ClOS", "space_group": "Pnma", "property": "effective masses", "method": {"name": "r²SCAN+rVV10 without spin–orbit coupling or phonons, as the bare bands' conductivity masses, averaged over each edge's carriers at 300 K", "program": "The DFT code and BoltzTraP2 26.3.1"}, "notes": ["A carrier's mass is the harmonic mean over directions.", "The distance to the next band is the least at one k-point, among the states within 0.1 eV of the edge.", "Values are capped at 50 mₑ. A heavier mass is only rough, and the interpolation's noise can make it far too light.", "Coordinates of k are in the reciprocal axes of the conventional cell.", "The remaining notes are on the crystal's structure and ground state.", "In a crystal of molecules, the gap in r²SCAN+rVV10 was typically 35 to 45% narrower than by G₀W₀ in our tests."], "values": {"electron_mass_mₑ": 6.7, "electron_masses_by_direction_mₑ": {"along a": 5.4, "along b": 6.2, "along c": 9.8}, "electron_density_of_states_mass_mₑ": 11, "effective_density_of_conduction_states_at_300_K_per_cm3": 9.4e+20, "conduction_bottom_at": "zone-boundary point k = (0, 0.5, 0.5)", "distance_to_the_next_conduction_band_eV": 0.0, "hole_mass_mₑ": 3.1, "hole_masses_by_direction_mₑ": {"along b": 1.8, "along a": 2.4, "along c": "over 50"}, "hole_density_of_states_mass_mₑ": 5.9, "effective_density_of_valence_states_at_300_K_per_cm3": 3.6e+20, "valence_top_at": "near k = (0.42, 0, 0)", "distance_to_the_next_valence_band_eV": 0.0}, "structure": {"cell": {"a": 6.079, "b": 6.38, "c": 11.102}, "sites": [["C", "4c", 0.0724, 0.25, 0.0119], ["C", "4c", 0.4147, 0.25, 0.8583], ["H", "4c", 0.0933, 0.25, 0.6478], ["H", "8d", 0.1522, 0.6093, 0.3168], ["O", "4c", 0.4543, 0.25, 0.5739], ["S", "4c", 0.356, 0.25, 0.0174], ["Cl", "4c", 0.46, 0.25, 0.3382]], "relaxed_in": "r²SCAN+rVV10", "starting_structure": "a measured one from the Crystallography Open Database"}, "ground_state": {"method": "r²SCAN+rVV10", "program": "dft", "energy_above_hull_meV_per_atom": 214, "magnetic_order": "none"}, "notes_on_the_results": {"notes": ["The conduction band comes within 0.02 eV of its bottom at a point near k = (0.42, 0, 0) too.", "Two bands meet at the conduction bottom, to within 5 meV.", "Holes, whose edge lies at a point near k = (0.42, 0, 0): 1.83 mₑ along b, 2.38 along a and 130 along c, with a harmonic mean of 3.08. Their density-of-states mass, with all bands and valleys, is 5.86 mₑ. Two bands meet at the edge, to within 5 meV.", "The remaining notes are on the crystal's structure and ground state.", "Its volume ends 7% smaller than in the measured structure from which it began. The calculation leaves out thermal and zero-point expansion."], "on_the_method": {"known_error": "We have no test on crystals of molecules or on bands as narrow as its electrons' and holes', whose masses depend strongly on the functional, and whose real carriers often hop as small polarons."}}, "run_times": {"this_property": ["r²SCAN+rVV10 single point with band energies, 5 runs (32 atoms, 24 k-points): from 6 s (bands at 30 k-points) to 23 s (bands at 320 k-points) on 16 vCPUs, summing to 61 s.", "r²SCAN+rVV10 single point with band energies (32 atoms, 24 k-points, bands at 2 k-points): 8 s on 4 vCPUs (Intel Xeon).", "BoltzTraP2, band interpolation and Boltzmann transport (32 atoms, 8 bands, 350 irreducible k-points): 5 s on 4 vCPUs (AMD EPYC).", "Together these used 17 vCPU-minutes."]}}